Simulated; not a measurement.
{"formula": "YAl3N4", "space_group": "Cm", "property": "a dopant's or impurity's charge states, levels and formation energy", "of": {"defect": "C on Y's site"}, "series": ["Guests on Y's site in YAl3N4 (Cm)", "C on Y's site in different crystals"], "results": {"r²SCAN": {"method": {"name": "r²SCAN supercell at one k-point, searched from several starting structures in PBEsol, corrected for its size, and set against HSE06's band edges, with the energies of the states that are stable or nearly so from a larger supercell of 144 atoms", "program": "VASP 6.6.1 for the supercells and the alignment of the band edges, and our DFT code for the host's permittivities, gap in HSE06 and competing phases, with our own scripts for the search, the relaxations and the size correction", "known_error": "As it's run here, 16 levels of single donors were 0.12 eV from measured ones on average, or 39% of their mean depth. It gave no value for 4 more, which may be the harder ones. The tests of the method as it's run here weren't blind: the calculation, and our rules for which values count, were refined after results on those cases had been seen, though nothing was fitted to them. With earlier builds and no larger supercell, a blind test missed our pass mark on 20 donors, whose depths were 0.15 eV from measured ones on average (75% of the mean depth). Formation energies were checked only for 8 interstitial 3d metals in Si, and were 0.43 eV (16%) from measured ones on average, and mostly too low.", "formation_energies": "They are VASP's, all lowered by 0.06 eV, which is our DFT code's difference from it on single points at a charge of +1, each with its own elements. That is because VASP's PAW files here are lighter."}, "values": {"host_band_gap_in_HSE06_eV": 3.71, "stable_charges": [1, -1], "further_charges_may_be_stable": true, "transition_levels": [{"charges": "+1/-1", "above_valence_band_eV": 2.9, "below_conduction_band_eV": 0.81}], "formation_energy_with_fermi_level_at_valence_band_top_eV": {"+1": -0.99, "-1": 4.8}, "formation_energy_with_fermi_level_in_mid_gap_eV": 0.87, "growth_for_these_energies": {"favours_the_defect": "most", "chemical_potentials_from_elements_at_0_K_eV": {"C": 0.0, "Y": -2.89}, "in_equilibrium_with": ["the phases into which the crystal would decompose, in its place", "elemental C", "N₂ gas at 1000 K and 1 bar", "solid YN from the Materials Project"]}}, "bader_charges": {"method": "Bader's partition of r²SCAN's density in our DFT code, on VASP's structures and spins, in units of e. They are usually much smaller than formal charges.", "by_the_cell's_charge": {"+1": {"nearest_neighbours": [{"element": "N", "count": 3, "mean_charge": -1.78, "in_the_perfect_crystal": -2.24}]}, "−1": {"guest": 0.58, "nearest_neighbours": [{"element": "N", "count": 2, "mean_charge": -1.91, "in_the_perfect_crystal": -2.17}]}}}, "second_code": {"method": "Our DFT code repeated the stable states in r²SCAN as single points on VASP's structures and spins, with its own PAW files and its own energies of the elements. It then searched each for a lower electronic state, with the spin free and the atoms held. The structures, the band edges, any change in a larger supercell and any hydrogen-like estimate are taken from the first calculation, so those aren't checked.", "levels_above_valence_band": {"(+1/−1)": {"VASP_eV": 2.9, "dft_eV": 2.93, "difference_as_percent_of_the_gap": 0.9}}, "formation_energy_from_the_elements_in_mid_gap": {"VASP_eV": 3.82, "dft_eV": 3.76, "difference_as_percent": -1.6}, "search_by_charge": {"+1": "It found no state more than 0.05 eV lower.", "−1": "It found no state more than 0.05 eV lower."}}, "g0w0": {"method": "Our DFT code ran G₀W₀ from r²SCAN, without spin–orbit coupling, on the host's own cell, with a k-mesh of 4×3×4, and on the defect's closed shells, with the supercell's 72 sites and one k-point. A closed shell's quasiparticle gives the level with the atoms held, and our own code corrects that for the cell's size, taking its charge as a point. VASP's energy of the relaxation that follows is added where an electron leaves, and subtracted where one arrives. A level that takes several electrons at once is the mean of its steps. These levels weren't converged in the cell's size or checked against measurements, and a d or f level can depend strongly on the functional from which G₀W₀ starts.", "host's_gap_eV": 4.09, "levels": {"(+1/−1)": {"r²SCAN's_level_as_percent_of_HSE06's_gap": 78, "G₀W₀'s_level_above_its_valence_band_eV": 3.0, "as_percent_of_its_gap": 73, "steps": [{"from_charge": 1, "to_charge": 0, "G₀W₀'s_level_with_the_atoms_held_eV": 4.09, "r²SCAN's_relaxation_energy_eV": 0.66, "change_in_a_larger_supercell_eV": -0.13}, {"from_charge": -1, "to_charge": 0, "G₀W₀'s_level_with_the_atoms_held_eV": 1.75, "r²SCAN's_relaxation_energy_eV": 1.01, "change_in_a_larger_supercell_eV": -0.07}]}}}}, "HSE06": {"method": {"name": "HSE06 supercell at one k-point, with the atoms relaxed from where r²SCAN left them after a search in PBEsol, and corrected for its size, with r²SCAN's changes of energy in a larger supercell of 144 atoms", "program": "Our DFT code, after the semilocal runs in VASP 6.6.1, with our own scripts for the search, the relaxations and the size correction", "known_error": "As it's run here, 19 levels of single donors were 0.10 eV from measured ones on average, or 32% of their mean depth. It gave no value for 1 more, which may be the harder ones. The tests of the method as it's run here weren't blind: the calculation, and our rules for which values count, were refined after results on those cases had been seen, though nothing was fitted to them. With an earlier build of VASP, no larger supercell and the atoms held, a blind test missed our pass mark on 20 donors, whose depths were 0.13 eV from measured ones on average (59% of the mean depth)."}, "values": {"host_band_gap_eV": 3.73, "stable_charges": [1, -1], "transition_levels": [{"charges": "+1/-1", "above_valence_band_eV": 2.95, "below_conduction_band_eV": 0.78}]}}, "DD-RSH-CAM": {"method": {"name": "DD-RSH-CAM supercell at one k-point, with the atoms relaxed from where r²SCAN left them after a search in PBEsol, and corrected for its size, with r²SCAN's changes of energy in a larger supercell of 144 atoms", "program": "Our DFT code, after the semilocal runs in VASP 6.6.1, with our own scripts for the search, the relaxations and the size correction", "known_error": "As it's run here, 20 levels of single donors were 0.15 eV from measured ones on average, or 50% of their mean depth, and mostly too deep. The tests of the method as it's run here weren't blind: the calculation, and our rules for which values count, were refined after results on those cases had been seen, though nothing was fitted to them. With an earlier build of VASP, no larger supercell and the atoms held, a blind test missed our pass mark on 17 donors, whose depths were 0.19 eV from measured ones on average (79% of the mean depth)."}, "values": {"host_band_gap_eV": 4.26, "stable_charges": [1, -1], "transition_levels": [{"charges": "+1/-1", "above_valence_band_eV": 3.46, "below_conduction_band_eV": 0.8}]}}}, "formation_energy_from_the_elements_in_mid_gap": {"about": "The guest comes from its element at 0 K, and any atom that it replaces returns to its own, so no compound limits their chemical potentials. The Fermi level is in the middle of HSE06's gap, and each method has its own lowest charge there. The elements have r²SCAN's structures and magnetic orders in each method, but for weak moments and moves worth under 0.05 eV, and any change that r²SCAN found in a larger supercell is added in each. Unless it's noted otherwise, the r²SCAN and rev-vdW-DF2 values are VASP's, shifted by our DFT code's difference from it on single points in r²SCAN. The HSE06 value comes from the same code and supercells as its levels, with no dispersion forces. The rev-vdW-DF2 value comes from single points in VASP on r²SCAN's structures and spins, at each charge within 0.5 eV of the lowest in r²SCAN. HSE06's and rev-vdW-DF2's formation energies haven't been checked against measurements. HSE06's value rests on elemental Y, and a hybrid is poorly suited to a metal with partly filled d bands.", "r²SCAN": {"program": "VASP, shifted towards our DFT code", "charge": 1, "energy_eV": 3.76}, "HSE06": {"program": "our DFT code", "charge": 1, "energy_eV": 3.69, "by_charge_with_fermi_level_at_valence_band_top_eV": {"+1": 1.83, "−1": 7.74}}, "rev-vdW-DF2": {"program": "VASP, shifted towards our DFT code", "charge": 1, "energy_eV": 3.46}, "agreement": {"on_the_sign": "they agree", "spread_eV": 0.3, "spread_as_percent_of_the_mean_size": 8}}, "explaining_quantities": {"about": "These are for the first supercell, and the charges that came out stable, except those whose energy is only an estimate. Each functional relaxes from the last one's structure, and stops once it's predicted to gain under 8 meV more (16 in r²SCAN, after its first step), so distances may be a few hundredths of an Å off its own minimum, or still the last one's. One k-point can split bonds that should be equal, by as much as 6% for a soft centre in a narrow gap, and so a splitting of that size doesn't show a real distortion. A guest's move off its site may be false too. Orbitals are Kohn–Sham ones at the supercell's one k-point, which misses the band edges, and count from that functional's own valence-band top with no correction for the cell's charge, so they aren't transition levels. The nearest atoms needn't all be bonded.", "host_band_edges_on_r²SCAN's_structure_with_the_mean_potentials_aligned": {"r²SCAN": {"valence_band_top_eV": 0.0, "conduction_band_bottom_eV": 2.99}, "HSE06": {"valence_band_top_eV": -0.67, "conduction_band_bottom_eV": 3.04}}, "host_static_permittivity_in_r²SCAN_principal_values": [9.7, 9.8, 11.6], "r²SCAN": {"moments_and_shares": "within VASP's atomic spheres", "nearest_atoms_of_the_replaced_atom_Å": {"N": [2.13, 2.13, 2.2, 2.21]}, "by_charge": {"+1": {"nearest_atoms_Å": {"N": [1.39, 1.39, 1.4], "Al": [2.63]}, "guest_off_its_site_Å": 0.77, "largest_move_of_a_host_atom_Å": 0.83, "the_cell's_moment_μB": 0, "highest_filled_orbital": {"eV": 0.43, "percent_on_the_guest": 0}, "lowest_empty_orbital": {"eV": 3.2, "percent_on_the_guest": 29}}, "-1": {"no_atom_moved_in_this_functional": true, "nearest_atoms_Å": {"N": [1.35, 1.35], "Al": [2.14, 2.14]}, "guest_off_its_site_Å": 1.31, "largest_move_of_a_host_atom_Å": 0.43, "the_cell's_moment_μB": 0, "highest_filled_orbital": {"eV": 1.33, "percent_on_the_guest": 30}, "lowest_empty_orbital": {"eV": 3.85, "percent_on_the_guest": 2}}}}, "HSE06": {"moments_and_shares": "Hirshfeld's and Voronoi's, in our DFT code", "nearest_atoms_of_the_replaced_atom_Å": {"N": [2.12, 2.12, 2.19, 2.21]}, "by_charge": {"+1": {"nearest_atoms_Å": {"N": [1.39, 1.39, 1.39], "Al": [2.63]}, "guest_off_its_site_Å": 0.78, "largest_move_of_a_host_atom_Å": 0.84, "the_cell's_moment_μB": 0, "highest_filled_orbital": {"eV": 0.49, "percent_on_the_guest": 1}, "lowest_empty_orbital": {"eV": 4.09, "percent_on_the_guest": 18}}, "-1": {"nearest_atoms_Å": {"N": [1.35, 1.35], "Al": [2.13, 2.14]}, "guest_off_its_site_Å": 1.32, "largest_move_of_a_host_atom_Å": 0.43, "the_cell's_moment_μB": 0, "highest_filled_orbital": {"eV": 1.43, "percent_on_the_guest": 31}, "lowest_empty_orbital": {"eV": 4.64, "percent_on_the_guest": 1}}}}, "DD-RSH-CAM": {"moments_and_shares": "Hirshfeld's and Voronoi's, in our DFT code", "nearest_atoms_of_the_replaced_atom_Å": {"N": [2.12, 2.12, 2.19, 2.21]}, "by_charge": {"+1": {"nearest_atoms_Å": {"N": [1.38, 1.38], "Al": [2.61]}, "guest_off_its_site_Å": 0.81, "largest_move_of_a_host_atom_Å": 0.87, "the_cell's_moment_μB": 0, "highest_filled_orbital": {"eV": 0.54, "percent_on_the_guest": 1}, "lowest_empty_orbital": {"eV": 4.86, "percent_on_the_guest": 11}}, "-1": {"nearest_atoms_Å": {"N": [1.35, 1.35], "Al": [2.13, 2.14]}, "guest_off_its_site_Å": 1.32, "largest_move_of_a_host_atom_Å": 0.43, "the_cell's_moment_μB": 0, "highest_filled_orbital": {"eV": 1.51, "percent_on_the_guest": 32}, "lowest_empty_orbital": {"eV": 5.26, "percent_on_the_guest": 1}}}}}, "structure": {"host": {"relaxed_in": "r²SCAN", "relaxed_by": "our DFT code", "cell": {"a": 11.845, "b": 3.271, "c": 5.736, "beta": 118.34}, "sites": [["Y", "2a", 0, 0, 0], ["Al", "2a", 0.2359, 0, 0.8852], ["Al", "2a", 0.4979, 0, 0.4855], ["Al", "2a", 0.7508, 0, 0.414], ["N", "2a", 0.053, 0, 0.6809], ["N", "2a", 0.3036, 0, 0.2896], ["N", "2a", 0.5731, 0, 0.2669], ["N", "2a", 0.7878, 0, 0.784]], "starting_structure": "an ordered model of a disordered alloy, made by putting other elements into a structure from the Materials Project or the Crystallography Open Database and relaxing it with the learned potential PET-OMat"}, "defect_in_r²SCAN": {"supercell_vectors_Å": [[0.0, -9.812, 0.0], [9.133, 0.0, 5.029], [-8.634, -4.906, 5.067]], "the_16_nearest_atoms_from_the_guest_by_charge_Å": {"+1": [["N", 0.47, -1.18, 0.56], ["N", 0.47, 1.18, 0.57], ["N", -1.06, 0.0, -0.91], ["Al", -0.93, -1.57, 1.89], ["Al", -0.92, 1.58, 1.9], ["N", 1.92, 0.0, -2.2], ["Al", -2.21, 1.67, -0.96], ["Al", -2.22, -1.66, -0.96], ["N", -0.77, 0.0, 2.93], ["Al", 2.34, -1.5, 1.45], ["Al", 2.34, 1.49, 1.45], ["Y", 0.57, 3.11, -0.58], ["Y", 0.57, -3.12, -0.58], ["N", -2.65, -1.65, 0.98], ["N", -2.65, 1.65, 0.99], ["N", 3.43, 0.0, 0.92]], "-1": [["N", 0.59, 1.21, 0.08], ["N", 0.59, -1.22, 0.08], ["Al", -1.04, 1.46, 1.16], ["Al", -1.04, -1.47, 1.16], ["N", -0.89, -0.01, 2.4], ["N", -1.57, 0.0, -2.39], ["Al", 2.36, 1.53, 0.83], ["Al", 2.35, -1.54, 0.83], ["N", -2.78, 1.62, 0.23], ["N", -2.78, -1.63, 0.23], ["Y", 0.4, 3.03, -1.2], ["Y", 0.4, -3.04, -1.2], ["N", 3.36, 0.0, 0.24], ["N", 1.83, -0.01, -2.84], ["Al", 0.78, 0.0, 3.29], ["Al", -2.39, 1.58, -1.83]]}}}, "notes": {"on all the methods": ["Charges from +1 to −1 were calculated, in a supercell of 72 atoms whose images lie 9.8 Å apart. There, at one mean-value k-point, away from Γ, VASP relaxed 54 defect structures with PBEsol, and then, with r²SCAN, the best at each charge that the defect held. A relaxation stops, often at its first step in the second functional, once it is predicted to gain under 4 meV more in the first or 8 meV in the second (16 after its first step), and that gain is counted. One that runs out of steps may have up to 50 meV left. The size correction (after Kumagai and Oba) uses a static permittivity of 9.7 to 11.6 by axis. Of the structures in PBEsol, 36 began from random distortions, at charges of +1, 0 and −1. Where PBEsol left other forms near the best there, the lowest few were relaxed in r²SCAN too. Last, one in PBEsol began from the best structure of a nearby charge. That stage, with its finds carried to nearby charges, lowered the first supercell's own state by 0.83 eV at +1.", "Only the nearest neighbours are listed, so longer bonds may be left out.", "Every value leaves out spin–orbit coupling, which in r²SCAN hardly changes the host's gap.", "The host was relaxed with its symmetry kept. On a coarser k-mesh that both codes took, VASP's gap with the supercell's PAW files differs from our DFT code's in HSE06 by −0.021 eV (−0.6%), and in DD-RSH-CAM by −0.032 eV (−0.8%).", "DD-RSH-CAM's share of exact exchange comes from the electronic permittivity in r²SCAN, and wasn't made self-consistent. Fitted to the screening in the random-phase approximation on r²SCAN's bands, its inverse range is 1.39 Å⁻¹.", "The search can still miss a lower structure. In 91 settled defects of a random sample, twelve further random starting structures at each charge that they held lowered the least energy at some Fermi level by over 0.1 eV in 11, in r²SCAN's first supercell. The median of those falls was 0.4 eV (17% of the gap), and the largest 1.9 eV. Counting unstable charges too, 27 of 424 states fell by over 0.1 eV. This record's values include no such further random structures.", "To scale any error here, 0.1 eV is 2.7% of this crystal's gap in HSE06. The tests and other runs of ours that the methods' notes cite mostly used earlier builds of the programs."], "on r²SCAN": ["Aligned by the mean electrostatic potential, HSE06's valence-band top lies 0.67 eV below r²SCAN's, and its conduction-band bottom 0.05 eV above r²SCAN's, whose gap is 2.99 eV with the supercell's settings. Unless it is said below, a deep level stays put while those edges move, so its depth changes by that edge's shift.", "With r²SCAN, VASP also relaxed the states that are stable or nearly so in a larger supercell, of 144 atoms whose images lie 12.4 Å apart, and corrected them likewise. That changed their energies by −0.21 eV at +1, −0.35 eV at 0, −0.28 eV at 0 with the electron trapped and −0.41 eV at −1. The results include those changes, while the structures and the relaxation that follows a capture are the first cell's. Any other charge takes the change of the nearest one that was repeated without a trapped carrier. Counting from the valence-band top, the first cell alone gave (+1/0) at 2.99 eV; (0/−1) at 3.00 eV. A still larger cell might move the formation energy by up to as much again, either way.", "The level (+1/−1) takes more than one electron at once, but there the charge 0 lies 0.02 eV higher with its electron self-trapped (and its self-interaction taken out), so near that a negative U isn't shown.", "At a charge of +1, it has 3 N at 1.39 Å, where Y had 4 N at 2.12 to 2.21 Å (of which 1 N is now 2.92 Å away), and lies 0.8 Å off the site, and one N atom has moved 0.8 Å towards the defect's site. At a charge of −1, it has 2 N at 1.35 Å, where Y had 4 N at 2.12 to 2.21 Å (of which 2 N are now 2.86 to 3.38 Å away), and lies 1.3 Å off the site.", "These energies put the crystal 276 meV per atom above its competing phases of other formulas, so it is taken as level with them, which narrows the chemical potentials' range or fixes them.", "The following capture's numbers are only for information, and aren't settled, since one of its two states is never stable. At a charge of 0 the defect can capture a hole from the valence-band top, which frees 2.92 eV. The atoms then move, by 2.1 amu^½ Å in mass-weighted distance, and give 0.83 eV to phonons, so the emission peaks at 2.09 eV. Of that relaxation, 0.22 eV is the correction for the cell's size, mostly for the ions' polarisation beyond it. The motion and its forces are only those within the cell. By the forces that set off that motion, the phonons' mean energy is 89 meV, and so the Huang–Rhys factor is 9.3. That makes the band 0.64 eV wide at half its height in the cold, and 0.66 eV at 300 K. The two states' parabolas cross 1.3 eV up, which is the classical barrier to capture without light. Any error in HSE06's gap passes into these energies. This capture is at the level (+1/0), 2.92 eV above the valence-band top and 0.79 eV below the conduction-band bottom. That isn't among the levels above, since the state at a charge of 0 misses being stable by 0.02 eV where it comes nearest. In that state the electron traps itself. 43% of its orbital is on one C, with 14% in all on two N and 13% in all on two Y nearby. The C's 3 bonds to N, of 1.39 Å, lengthen by between 0.03 and 0.12 Å.", "By these runs that charge is never stable.", "N₂ is taken as no richer than at 1000 K and 1 bar, and all else is at 0 K. With the Fermi level less than 0.99 eV above the valence-band top its energy is below zero, so it would form until it had pushed the Fermi level back. No growth is in equilibrium with so unstable a crystal. ", "HSE06 often makes so wide a gap too narrow, by a few tenths of an eV or, in the widest, by over 2 eV, so levels may lie further from one edge or both than is given, and one just inside the true gap may be missed. The edges' error also passes into the formation energies of charged states, and of those with a shallow or localised carrier.", "The chemical potentials rest on energies at 0 K in r²SCAN, by our DFT code, of the elements, the host and any competing phases, each relaxed within its symmetry and searched for lower magnetic states in small cells. Those phases were picked from lists of known and predicted crystals by earlier calculations and learned potentials' estimates, so one may have been missed. Unmeasured cells that seem to be only the host with a little of the guest weren't counted."], "on HSE06": ["Our DFT code then relaxed the perfect cell and four of the defect's structures in HSE06, on the same lattice. The perfect cell's atoms moved by up to 0.01 Å, which gained 0.02 eV, and the defect's structures were given the same moves beforehand. The valence-band top and the gap of 3.73 eV are HSE06's by our DFT code for the crystal's own cell, whose atoms were relaxed likewise, but on a k-mesh and with its symmetry kept. That widened the gap by 0.02 eV.", "At each structure's end our DFT code searched for a lower electronic state, with the net spin free. The atoms were held in that search, so it can miss a state that is lower only once they have moved. For the states that count it found none more than 0.03 eV lower.", "With r²SCAN, VASP also relaxed the states that are stable or nearly so in a larger supercell, of 144 atoms whose images lie 12.4 Å apart, and corrected them likewise. That changed their energies by −0.21 eV at +1, −0.28 eV at 0 and −0.41 eV at −1. HSE06 wasn't run in that cell, and its energies at those charges are given the same changes. Any other charge takes the change of the nearest one that was repeated without a trapped carrier. Where its own electron is spread and not trapped, that state takes the change of the one without it.", "As the Fermi level rises through the gap, the defect's charge goes from +1 to −1. (+1/−1) lies 2.95 eV above the valence-band top and 0.78 eV below the conduction-band bottom. It takes more than one electron at once (negative U), and there the charge 0 lies 0.40 eV higher.", "Counting from the valence-band top, the study from r²SCAN's energies, in HSE06's gap of 3.71 eV on r²SCAN's structure, has (+1/−1) at 2.89 eV.", "At a charge of +1, it has 3 N at 1.39 Å, where Y had 4 N at 2.12 to 2.21 Å (of which 1 N is now 2.95 Å away), and lies 0.8 Å off the site, and one N atom has moved 0.8 Å towards the defect's site. At a charge of −1, it has 2 N at 1.35 Å, where Y had 4 N at 2.12 to 2.21 Å (of which 2 N are now 2.88 to 3.39 Å away), and lies 1.3 Å off the site.", "The defect's own relaxation in HSE06 gained 0.02 eV at +1, 0.03 eV at 0 and 0.01 eV at −1.", "The following capture's numbers are only for information, and aren't settled, since one of its two states isn't counted as stable. At a charge of −1 the defect can capture a hole from the valence-band top, which frees 2.56 eV. Of that relaxation, 0.20 eV is the correction for the cell's size, mostly for the ions' polarisation beyond it. The motion and its forces are only those within the cell. By the forces that set off that motion, the phonons' mean energy is 93 meV, and so the Huang–Rhys factor is 13. That makes the band 0.78 eV wide at half its height in the cold, and 0.80 eV at 300 K. The two states' parabolas cross 0.40 eV up, which is the classical barrier to capture without light. Any error in HSE06's gap passes into these energies. This capture is at the level (0/−1), 2.56 eV above the valence-band top and 1.17 eV below the conduction-band bottom. That isn't among the levels above, since the state at a charge of 0 misses being stable by 0.40 eV where it comes nearest. In that state, with one unpaired electron and 43% of the atoms' spin on one C, it has 2 N at 1.30 Å, where Y had 4 N at 2.12 to 2.21 Å (of which 2 N are now 2.80 to 3.18 Å away), and lies 1.1 Å off the site.", "HSE06 often makes so wide a gap too narrow, by a few tenths of an eV or, in the widest, by over 2 eV, so levels may lie further from one edge or both than is given, and one just inside the true gap may be missed."], "on DD-RSH-CAM": ["Our DFT code then relaxed the perfect cell and four of the defect's structures in DD-RSH-CAM, on the same lattice. The perfect cell's atoms moved by up to 0.01 Å, which gained 0.03 eV, and the defect's structures were given the same moves beforehand. The valence-band top and the gap of 4.26 eV are DD-RSH-CAM's by our DFT code for the crystal's own cell, whose atoms were relaxed likewise, but on a k-mesh and with its symmetry kept. That widened the gap by 0.04 eV. DD-RSH-CAM's share of exact exchange falls from 100% at short range to 20% at long range, which is the inverse of the crystal's electronic permittivity, and is half way between at 0.3 Å.", "At each structure's end our DFT code searched for a lower electronic state, with the net spin free. The atoms were held in that search, so it can miss a state that is lower only once they have moved. For the states that count it found none more than 0.03 eV lower.", "With r²SCAN, VASP also relaxed the states that are stable or nearly so in a larger supercell, of 144 atoms whose images lie 12.4 Å apart, and corrected them likewise. That changed their energies by −0.21 eV at +1, −0.28 eV at 0 and −0.41 eV at −1. DD-RSH-CAM wasn't run in that cell, and its energies at those charges are given the same changes. Any other charge takes the change of the nearest one that was repeated without a trapped carrier. Where its own electron is spread and not trapped, that state takes the change of the one without it.", "As the Fermi level rises through the gap, the defect's charge goes from +1 to −1. (+1/−1) lies 3.46 eV above the valence-band top and 0.80 eV below the conduction-band bottom. It takes more than one electron at once (negative U), and there the charge 0 lies 0.37 eV higher.", "Counting from the valence-band top, the study from r²SCAN's energies, in HSE06's gap of 3.7 eV, has (+1/−1) at 2.89 eV. That puts (+1/−1) 0.82 eV below HSE06's conduction-band bottom.", "At a charge of +1, it has 3 N at 1.38 Å, where Y had 4 N at 2.12 to 2.21 Å (of which 1 N is now 2.99 Å away), and lies 0.8 Å off the site, and one N atom has moved 0.9 Å towards the defect's site. At a charge of −1, it has 2 N at 1.35 Å, where Y had 4 N at 2.12 to 2.21 Å (of which 2 N are now 2.91 to 3.42 Å away), and lies 1.3 Å off the site.", "The defect's own relaxation in DD-RSH-CAM gained 0.05 eV at +1, 0.06 eV at 0 and 0.03 eV at −1.", "The following capture's numbers are only for information, and aren't settled, since one of its two states isn't counted as stable. At a charge of −1 the defect can capture a hole from the valence-band top, which frees 3.09 eV. The atoms then move, by 1.7 amu^½ Å in mass-weighted distance, and give 1.29 eV to phonons, so the emission peaks at 1.81 eV. Of that relaxation, 0.20 eV is the correction for the cell's size, mostly for the ions' polarisation beyond it. The motion and its forces are only those within the cell. By the forces that set off that motion, the phonons' mean energy is 97 meV, and so the Huang–Rhys factor is 13. That makes the band 0.83 eV wide at half its height in the cold, and 0.85 eV at 300 K. The two states' parabolas cross 0.63 eV up, which is the classical barrier to capture without light. Any error in DD-RSH-CAM's gap passes into these energies. This capture is at the level (0/−1), 3.09 eV above the valence-band top and 1.17 eV below the conduction-band bottom. That isn't among the levels above, since the state at a charge of 0 misses being stable by 0.37 eV where it comes nearest. In that state, with one unpaired electron and 44% of the atoms' spin on one C, it has 2 N at 1.29 Å, where Y had 4 N at 2.12 to 2.21 Å (of which 2 N are now 2.84 to 3.19 Å away), and lies 1.2 Å off the site."]}, "run_times": ["HSE06 single point, with a search for lower states, in our DFT code, 2 runs (72 atoms): 175 to 617 s each on 8 vCPUs (AMD EPYC, Intel Xeon).", "HSE06 relaxation, with a search for lower states, in our DFT code, 5 runs (72 atoms): 117 to 485 s each on 8 vCPUs (AMD EPYC, Intel Xeon).", "HSE06 band edges of the host in our DFT code (8 atoms): 15 s on 16 vCPUs (AMD EPYC).", "HSE06 relaxation of the host's own cell in our DFT code (8 atoms): 34 s on 8 vCPUs (AMD EPYC).", "HSE06 band edges of the host in our DFT code (8 atoms): 35 s on 8 vCPUs (Intel Xeon).", "DD-RSH-CAM single point, with a search for lower states, in our DFT code, 2 runs (72 atoms): 261 to 373 s each on 8 vCPUs (AMD EPYC).", "DD-RSH-CAM relaxation, with a search for lower states, in our DFT code, 5 runs (72 atoms): 179 to 812 s each on 8 vCPUs (AMD EPYC).", "DD-RSH-CAM band edges of the host in our DFT code (8 atoms): 25 s on 16 vCPUs (AMD EPYC).", "DD-RSH-CAM relaxation of the host's own cell in our DFT code (8 atoms): 42 s on 8 vCPUs (AMD EPYC).", "DD-RSH-CAM band edges of the host in our DFT code (8 atoms): 39 s on 8 vCPUs (AMD EPYC).", "HSE06 single point of a reference in our DFT code, 2 runs (2 to 4 atoms): 26 to 66 s each on 8 vCPUs (AMD EPYC, Intel Xeon).", "r²SCAN single point, with a search for lower states, in our DFT code, 3 runs (72 atoms): 29 to 186 s each on 8 vCPUs (AMD EPYC, Intel Xeon).", "r²SCAN single point of a reference in our DFT code, 2 runs (2 to 4 atoms): 4 to 10 s each on 8 vCPUs (AMD EPYC, Intel Xeon).", "G₀W₀ of the host in our DFT code (8 atoms): 34 s on 16 vCPUs (Intel Xeon).", "G₀W₀ of a doped supercell in our DFT code, 2 runs (72 atoms): 67 to 165 s each on 16 vCPUs (AMD EPYC)."]}